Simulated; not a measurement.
{"formula": "Zn2MnTaO6", "space_group": "P1", "property": "Bader charges", "method": {"name": "r²SCAN+U (U = 1.7 eV on Mn), with Bader's analysis of the density", "program": "our DFT code", "known_error": "In our tests on over 100 crystals, our DFT code's and VASP's mean charges of an element differed by 0.01 e in the median, and by about 0.3 e at most, in perchlorates, where our DFT code's match a calculation with all the electrons."}, "notes": ["A Bader charge is not an oxidation state: in a salt it's usually smaller, and in an alloy it also counts how the atoms share the space.", "Our own script averages the atoms' charges, and gives any maximum of the density on a bond between two like atoms of a non-metal or metalloid to those atoms.", "The values leave out spin–orbit coupling.", "The remaining notes are on the crystal's structure and ground state.", "In our tests on oxides, the gap in r²SCAN with a U missed measured ones by 0.5 eV on average, and was about as often too wide as too narrow.", "r²SCAN+U can choose the wrong magnetic order, or give one to a crystal that really has none."], "structure": {"cell": {"a": 5.063, "b": 5.193, "c": 5.382, "alpha": 63.14, "beta": 89.75, "gamma": 61.9}, "sites": [["Zn", "1a", 0, 0, 0], ["Zn", "1a", 0.499, 0.017, 0.459], ["Mn", "1a", 0.7733, 0.4603, 0.3181], ["Ta", "1a", 0.2698, 0.4644, 0.8115], ["O", "1a", 0.0275, 0.5798, 0.0883], ["O", "1a", 0.1905, 0.9177, 0.6325], ["O", "1a", 0.3734, 0.9916, 0.0978], ["O", "1a", 0.5442, 0.3076, 0.587], ["O", "1a", 0.6637, 0.2978, 0.1038], ["O", "1a", 0.8992, 0.5745, 0.58]], "relaxed_in": "r²SCAN+U (U = 1.7 eV on Mn)", "starting_structure": "a calculated one from the Alexandria database"}, "values": {"mean_charges_e": {"Zn": 1.36, "Mn": 1.88, "Ta": 3.02, "O": -1.27}, "mean_basin_volumes_Å3": {"Zn": 9.4, "Mn": 8.0, "Ta": 9.0, "O": 12.0}}, "ground_state": {"method": "r²SCAN+U", "program": "our DFT code", "energy_above_hull_meV_per_atom": 56, "magnetic_order": "antiferromagnetic"}, "run_times": {"this_property": ["Our DFT code, r²SCAN+U single point with Bader charges (20 atoms, 192 k-points, spin-polarised): 66 s on 16 vCPUs (AMD EPYC)."]}}